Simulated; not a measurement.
{"formula": "Mg2Rh2Ge", "space_group": "Immm", "property": "Bader charges", "method": {"name": "r²SCAN, with Bader's analysis of the density", "program": "our DFT code", "known_error": "In our tests on over 100 crystals, our DFT code's and VASP's mean charges of an element differed by 0.01 e in the median, and by about 0.3 e at most, in perchlorates, where our DFT code's match a calculation with all the electrons."}, "notes": ["A Bader charge is not an oxidation state: in a salt it's usually smaller, and in an alloy it also counts how the atoms share the space.", "Our own script averages the atoms' charges, and gives any maximum of the density on a bond between two like atoms of a non-metal or metalloid to those atoms.", "Electrons between the atoms, as in an electride, count as an atom's unless the density has a maximum there."], "caution": "The crystal's structure or ground state is in some doubt; see the notes after the results.", "values": {"mean_charges_e": {"Mg": 1.58, "Rh": -1.59, "Ge": 0.01}, "mean_basin_volumes_Å3": {"Mg": 6.2, "Rh": 26.7, "Ge": 18.2}}, "structure": {"cell": {"a": 3.777, "b": 5.615, "c": 7.933}, "sites": [["Mg", "4i", 0, 0, 0.3027], ["Rh", "4g", 0, 0.2584, 0], ["Ge", "2b", 0, 0.5, 0.5]], "relaxed_in": "r²SCAN", "starting_structure": "a calculated one from the Alexandria database"}, "ground_state": {"method": "r²SCAN", "program": "our DFT code", "energy_above_hull_meV_per_atom": 68, "magnetic_order": "none"}, "notes_on_the_results": {"notes": ["The remaining notes are on the crystal's structure and ground state.", "Another structure of this formula, one from OQMD in space group P4/mbm, lies 44 meV per atom below the crystal."]}, "run_times": {"this_property": ["Our DFT code, r²SCAN single point with Bader charges (5 atoms, 1,215 k-points): 12 s on 4 vCPUs (AMD EPYC)."]}}